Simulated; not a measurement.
{"material": "amorphous Sn₇₄Zn₂₆ oxide", "nominal_atomic_percent": {"O": 63.5, "Sn": 27.01, "Zn": 9.49}, "how_its_cells_were_made": "The learned potential PET-MAD-S 1.6 cooled 6 melts of about 100 atoms (starting temperature 3200 to 3800 K) at 71 to 85 K/ps, with its pressure corrected to DFT's, to 45% of their starting temperature, and then to 300 K in a few ps. VASP, in r²SCAN+rVV10 without spin, then relaxed each glass's atoms and volume at 0 K. Springs kept the hot anions from pairing. So fast a quench leaves more disorder than a real glass has, and the composition may really crystallise or unmix.", "cells": 6, "density": {"method": "The volume that VASP's r²SCAN+rVV10 gave after the learned potential's quench.", "known_error": "It was 4% from the measured density (root mean square) in 45 oxide glasses and dense films.", "g_per_cm3": 6.43}, "thermal_conductivity": {"method": "Calculated by the harmonic theory of Allen and Feldman, in r²SCAN+rVV10 without spin, by our plane-wave PAW DFT code. That relaxed each cell's atoms again at its volume, to 0.003 eV/Å, and found its force constants by perturbation theory, at 500 eV and Γ. They were interpolated to 4×4×4 wavevectors, with the long-ranged forces of the Born charges. A mode's diffusivity sums its couplings to the others by the heat flux, and we gave that sum's delta function a Gaussian's standard deviation of 1 to 1.1 meV, which is four spacings of the lower half of the modes. The modes have Bose–Einstein statistics, and the structure is frozen at every temperature. Anharmonicity, the long free paths of sound waves, any electrons' heat and a film's interfaces are left out.", "known_error": "It usually reads low, and it failed its check on films. For about 55 bulk oxide glasses at room temperature, it gave a median 0.8 of the measured value, and 0.65 to 1.1 for eight in ten. About a quarter of those were measured as diffusivities, which we multiplied by our own heat capacities. For 19 oxide and nitride films the median was 0.8 too, but that range was 0.5 to 1.6, and it predicted the changes between one laboratory's films no better than assuming none. In–Zn and In–Ga–Zn oxides read 0.45 to 0.75, and no oxide of Hf or Zr could be checked. Other temperatures are nearly unchecked, and the cold values can be much lower still, as Si₃N₄'s was at 100 K.", "numerical_tests": "In tests on three to fourteen oxide cells each, other k-points, a higher cutoff or HSE06 moved the value at 300 K by under 2%. Twice the atoms moved Al₂O₃'s by 2%, and SiO₂'s by −1 ± 8%. VASP's force constants, with our own sum, agreed within 3% in two cells.", "at_300_k_w_per_m_k": 0.827, "its_standard_error_over_the_cells": 0.02, "by_cell_at_300_k_w_per_m_k": {"1": 0.811, "2": 0.767, "3": 0.898, "4": 0.864, "5": 0.792, "6": 0.831}, "thermal_diffusivity_at_300_k_mm2_per_s": 0.327, "by_temperature_w_per_m_k": {"100 K": 0.452, "150 K": 0.602, "200 K": 0.705, "250 K": 0.777, "300 K": 0.827, "400 K": 0.888, "500 K": 0.922, "600 K": 0.942}}, "minimum_thermal_conductivity": {"method": "Cahill and Pohl's formula, for comparison, with the speeds of sound from Voigt's averages of VASP's r²SCAN+rVV10 elastic constants. For those a learned potential proposed how the ions follow a strain.", "known_error": "For about 75 oxides and nitrides, the value at 300 K was a median 1.0 times the measured one, and 0.7 to 1.6 for eight in ten. Such cells' Young's moduli average about a fifth under the measured ones, so the speeds are probably a tenth low.", "longitudinal_and_transverse_speeds_km_per_s": [5.36, 2.73], "at_300_k_w_per_m_k": 0.98, "at_high_temperature_w_per_m_k": 1.1}, "thermodynamics": {"method": "Our harmonic sums over the same r²SCAN+rVV10 modes of our DFT code, at constant volume.", "known_error": "They weren't checked against measurements. They leave out anharmonicity, expansion, the glass transition and the configurational entropy.", "heat_capacity_j_per_g_k": {"100 K": 0.169, "150 K": 0.249, "200 K": 0.312, "250 K": 0.359, "300 K": 0.393, "400 K": 0.437, "500 K": 0.462, "600 K": 0.476}, "vibrational_entropy_at_300_k_j_per_k_and_mole_of_atoms": 20.4, "zero_point_energy_mev_per_atom": 66.5}, "vibrations": {"method": "Our sums over the same harmonic r²SCAN+rVV10 modes and Allen–Feldman diffusivities of our DFT code, with the cells pooled. A participation ratio is 1 where all atoms share a mode's energy equally.", "known_error": "They weren't checked against measurements. In four cells of various glasses, VASP's wavenumbers agreed within about 5 cm⁻¹ (root mean square). So small a cell describes the lowest band poorly, and overstates a localised mode's participation ratio.", "columns": ["per cent of the modes", "their mean diffusivity in mm²/s", "per cent of the conductivity at 300 K", "their mean participation ratio at Γ", "per cent of the infrared intensity at Γ, by the Born charges of every cell"], "by_wavenumber_per_cm": {"0 to 50": [1.5, 0.97, 5.8, 0.17, 0.3], "50 to 100": [7.8, 0.499, 15.5, 0.27, 1.2], "100 to 150": [10.8, 0.421, 17.7, 0.31, 2.0], "150 to 200": [9.9, 0.398, 14.9, 0.38, 3.9], "200 to 250": [9.3, 0.339, 11.5, 0.4, 7.4], "250 to 300": [8.2, 0.266, 7.6, 0.39, 8.4], "300 to 350": [6.4, 0.209, 4.4, 0.31, 8.4], "350 to 400": [4.9, 0.194, 2.9, 0.25, 8.8], "400 to 450": [5.9, 0.226, 3.8, 0.25, 11.9], "450 to 500": [6.3, 0.26, 4.3, 0.26, 13.0], "500 to 550": [6.4, 0.266, 4.1, 0.27, 11.3], "550 to 600": [5.8, 0.236, 3.0, 0.24, 7.8], "600 to 650": [5.2, 0.214, 2.2, 0.21, 6.1], "650 to 700": [4.9, 0.163, 1.4, 0.17, 4.0], "700 to 750": [3.8, 0.105, 0.6, 0.1, 3.0], "750 to 800": [2.3, 0.059, 0.2, 0.05, 2.0], "800 to 850": [0.7, 0.023, 0.0, 0.03, 0.5], "850 to 900": [0.1, 0.003, 0.0, 0.03, 0.0]}}, "dielectric_response": {"method": "Perturbation theory in r²SCAN+rVV10 by our DFT code, on a shifted 2×2×2 mesh, with the ions' part from the harmonic modes at Γ. One soft mode can dominate that part in a cell, so these are medians over every cell.", "known_error": "These weren't themselves checked against measurements. In 356 oxide cells both constants were a median 2% above those of a method in VASP, whose static constant erred by about 25% against measured oxides. That one was 1.6 to 1.8 times too high for five of nine films with much La or Zr, and only 0.4 to 0.6 of the four highest measured constants, those of Nb₂O₅, SrTa₂O₆, LaLuO₃ and a bismuth borate.", "electronic_dielectric_constant": 4.33, "static_dielectric_constant": 15.4, "mean_born_charges_e": {"O": -2.07, "Sn": 4.07, "Zn": 2.28}}, "run_times": ["r²SCAN+rVV10 relaxation, perturbation theory with a field and Allen–Feldman sums in our DFT code, 6 runs (99 to 101 atoms): 491 to 826 s each on 16 vCPUs (AMD EPYC)."]}